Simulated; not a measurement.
{"formula": "C12H12O3", "space_group": "P-1", "property": "band gap", "method": {"name": "HSE06, without phonons or spin–orbit coupling, but for the values that name the coupling", "program": "dft", "known_error": ""}, "notes": ["HSE06's band edges were sought on its k-mesh, at points where the ground state's bands lie at or near their edges, and where its own levels pointed to a narrower gap. So a place that symmetry doesn't fix is usually taken from those bands, and is only rough.", "Coordinates of k are in the reciprocal axes of the conventional cell."], "structure": {"cell": {"a": 7.395, "b": 8.467, "c": 8.456, "alpha": 104.87, "beta": 110.91, "gamma": 93.04}, "sites": [["C", "2i", 0.0004, 0.2513, 0.0037], ["C", "2i", 0.0336, 0.9024, 0.6505], ["C", "2i", 0.0624, 0.8899, 0.1501], ["C", "2i", 0.0834, 0.0393, 0.7986], ["C", "2i", 0.1173, 0.5326, 0.3271], ["C", "2i", 0.1623, 0.1646, 0.4481], ["C", "2i", 0.1883, 0.3306, 0.0813], ["C", "2i", 0.2438, 0.4884, 0.2221], ["C", "2i", 0.2594, 0.9607, 0.251], ["C", "2i", 0.3093, 0.0971, 0.3989], ["C", "2i", 0.3352, 0.2722, 0.0012], ["C", "2i", 0.4627, 0.728, 0.8655], ["H", "2i", -0.0035, 0.5896, 0.2568], ["H", "2i", 0.1087, 0.7005, 0.9472], ["H", "2i", 0.0541, 0.4252, 0.3495], ["H", "2i", 0.1491, 0.8541, 0.6118], ["H", "2i", 0.2022, 0.2684, 0.5667], ["H", "2i", 0.2074, 0.6227, 0.4533], ["H", "2i", 0.3726, 0.906, 0.2129], ["H", "2i", 0.3787, 0.7929, 0.937], ["H", "2i", 0.3871, 0.6029, 0.7895], ["H", "2i", 0.4612, 0.1513, 0.4787], ["H", "2i", 0.4565, 0.374, 0.868], ["H", "2i", 0.4772, 0.7968, 0.7769], ["O", "2i", 0.2751, 0.0979, 0.8963], ["O", "2i", 0.3346, 0.3669, 0.8887], ["O", "2i", 0.3898, 0.5876, 0.254]], "relaxed_in": "r²SCAN+rVV10", "starting_structure": "a measured one from the Crystallography Open Database"}, "values": {"band_gap_eV": 3.02, "gap_type": "indirect", "valence_top_at": "zone-boundary point k = (0.5, 0, −0.5)", "conduction_bottom_at": "Γ", "least_direct_gap_eV": 3.1, "least_direct_gap_at": "near k = (0.33, 0, −0.33)", "band_gap_with_spin_orbit_eV": 3.02}, "ground_state": {"method": "r²SCAN+rVV10", "program": "dft", "energy_above_hull_meV_per_atom": 193, "band_gap_eV": 2.3, "magnetic_order": "none"}, "notes_on_the_results": {"notes": ["Spin–orbit coupling doesn't change the gap in r²SCAN on this structure, and so is taken not to change HSE06's.", "The remaining notes are on the crystal's structure and ground state.", "Its volume ends 7% smaller than in the measured structure from which it began. The calculation leaves out thermal and zero-point expansion."]}, "run_times": {"this_property": ["HSE06 single point with band energies (54 atoms, 3×3×3 k-mesh, bands at 8 k-points): 34 s on 32 vCPUs (Intel Xeon).", "r²SCAN single point, 2 runs (54 atoms): 5 s (3×3×3 k-mesh) and 13 s (96 k-points) on 16 vCPUs.", "r²SCAN single point with band energies, 3 runs (54 atoms, 3×3×3 k-mesh): from 7 s (bands at 29 k-points) to 16 s (bands at 92 k-points) on 16 vCPUs (Intel Xeon), summing to 32 s.", "r²SCAN+SOC single point with band energies (54 atoms, 3×3×3 k-mesh, with a search for the band edges over many further k-points): 16 s on 16 vCPUs (Intel Xeon).", "Together these used 36 vCPU-minutes.", "Of these, the runs added for a study of the band edges with spin–orbit coupling (methods run: r²SCAN, r²SCAN+SOC) used 18 vCPU-minutes.", "A calculation may also rest on runs that weren't added for it."]}}